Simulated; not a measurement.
{"formula": "AsTe2", "space_group": "C2/m", "property": "plasma frequency and Fermi velocity", "method": {"name": "r²SCAN+rVV10", "program": "The DFT code and BoltzTraP2 26.3.1", "known_error": "In our tests on 28 metals, its plasma frequencies missed the measured ones by 13% in the median and were mostly too high, most of all in the magnets Fe and FeSn, at 1.7 and 2.6 times the measured."}, "notes": ["BoltzTraP2 interpolated the bands from 2482 irreducible k-points. The sums over the Fermi surface are at 300 K, without spin–orbit coupling. The plasma frequency is Drude's, unscreened. All electrons are taken to have one mean free path λ, which isn't calculated. Correlations that make electrons heavier are left out."], "structure": {"cell": {"a": 15.045, "b": 4.037, "c": 5.909, "beta": 100}, "sites": [["As", "4i", 0.1812, 0, 0.2433], ["Te", "4i", 0.1803, 0, 0.705], ["Te", "4i", 0.4623, 0, 0.7715]], "relaxed_in": "r²SCAN+rVV10", "starting_structure": "a calculated one from the Alexandria database"}, "values": {"plasma_frequency_eV": 4.04, "rms_fermi_velocity_1e5_m_per_s": 7.0, "resistivity_times_mean_free_path_1e-16_ohm_m2": 23.9, "lowest_plasma_frequency_eV": 2.88, "highest_plasma_frequency_eV": 5.15, "resistivity_times_mean_free_path_along_best_axis_1e-16_ohm_m2": 18.1, "resistivity_times_mean_free_path_along_worst_axis_1e-16_ohm_m2": 37.3}, "ground_state": {"method": "r²SCAN+rVV10", "program": "dft", "energy_above_hull_meV_per_atom": 58, "magnetic_order": "none"}, "notes_on_the_results": {"notes": ["The plasma frequency is 5.15 eV normal to the ab plane, 3.75 along b and 2.88 along a, with a root mean square of 4.04. On their own k-mesh, these sums have 0.37 states per eV and atom at the Fermi level.", "The resistivity times λ is 18.1 × 10⁻¹⁶ Ω m² at 7° from the normal to the ab plane, 22.9 along b and 37.3 at 7° from a, with a harmonic mean of 23.9.", "The remaining notes are on the crystal's structure and ground state.", "Another structure of this formula, one built by analogy with a form of AsS₂, in space group P2_1, whose strongest bonds, judged by their lengths, form chains, lies 10 meV per atom below the crystal."]}, "run_times": {"this_property": ["r²SCAN+rVV10 single point with band energies, 7 runs (6 atoms, 240 k-points): from 9 s (bands at 128 k-points) to 38 s (bands at 2,482 k-points) on 16 vCPUs (AMD EPYC), summing to 1.8 min.", "BoltzTraP2, band interpolation and Boltzmann transport, 4 runs (6 atoms, 4 bands): from 6 s (128 irreducible k-points) to 29 s (2,482 irreducible k-points) on 4 vCPUs (AMD EPYC), summing to 53 s.", "Together these used 32 vCPU-minutes."]}}